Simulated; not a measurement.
{"material": "RhSi on InGaAs₂(001)", "family": "semiconductors under one contact", "design": {"semiconductor": "InGaAs2", "face": "(001)", "contact": "RhSi"}, "name": "RhSi on InGaAs₂(001)", "semiconductor": "InGaAs2", "semiconductor_face": "(001)", "contact": "RhSi", "contact_structure": "FeSi type", "contact_space_group": "P2_13", "spin": "none, so any magnetic order is left out", "terminating_element": null, "segregated_element": null, "method": "Periodic cells of alternating semiconductor and contact, each with two interfaces and its own orientation of the contact, which takes the strain. The learned potential PET-MAD chose each cell's endings and arrangement. Our DFT code then relaxed all but the semiconductor's middle in r²SCAN (PAW, 480 eV). A barrier joins r²SCAN's Fermi level to the bulk's HSE06 band edges through the electrostatic potential in that middle, with spin–orbit coupling in the valence edge. It and the interface energy are means of the cell's two interfaces. The interface energy is against the bulk semiconductor and the strained contact, whose strain energy is the learned potential's, at the chemical potentials given, which are in the middle of any range that is left free, and against the pure element for any added atoms. That with no reservoir has each cell at the potentials that favour it least, of those that the two crystals allow with the difference between the two mixed elements held as given. A relaxation has settled once its forces are under 0.12 eV/Å and the next step promises under 0.03 eV, or once they are under 0.35 eV/Å and two steps have gained under 0.03 eV.", "check_against_measurements": {"summary": "The calculated electron barriers were compared with 84 published values, for cleanly laid metals and a few silicides on 16 semiconductors, and their difference between two semiconductors under one contact was 0.42 eV off (root mean square), or 0.38 eV without two partly finished cases. Diamond, SiC, GaN and ZnO were then set aside, as their barriers had been 0.6 to 1.2 eV off in separate checks of changing the contact, and on the other eleven it was 0.30 eV off, against 0.58 eV for predicting none, with barriers that were 0.16 eV too low on average, and nearly 0.4 eV on ZnS, ZnTe and CdTe. The difference between two contacts on one III–V crystal was worse than predicting none, and so was that between two nitrides or other such compounds on Si or Ge. On Ge, counting a later comparison, six of the seven contacts that were calculated under 0.35 eV measure 0.49 to 0.60. The ordered alloys, InAs, GaSb, AlSb, AlP, BP, BAs, BeTe, CdSe, the polar faces of CdS, compound contacts on any of these but Si and Ge, hole barriers, interface energies and the effect of changing the face are unchecked.", "properties": {"electron barrier": {"bar": "missed, with an error in a change of 0.42 eV, against a bar of 0.40 and 1.50 for predicting no change, once two partly finished cases are counted", "least_change_taken_as_resolved": "0.45 eV"}}, "failed": {"a barrier's change between two contacts on one III–V crystal": "an error in a change of 0.22 eV, against a bar of 0.40 and 0.17 for predicting no change", "a barrier's change between two nitrides or other such compounds on Si or Ge": "an error in a change of 0.36 eV, against a bar of 0.40 and 0.26 for predicting no change"}}, "notes": ["arsenic's chemical potential is against its layers as r²SCAN relaxed them, which lie much further apart than in grey arsenic", "every interface is clean and at 0 K; the search lets the outer 3 to 4 Å of each crystal mix, which for a reactive metal can take up most or all of the contact, as that may be only 11 Å thick", "the search is short and can miss the lowest arrangement, and the barriers have no image lowering or band bending", "the k-mesh is shifted to leave out the zone's centre, so states at a band's very edge aren't sampled; a negative barrier means that the Fermi level lies in the band, and its size is rough", "VASP supplied the band edges' small steps from the k-mesh to the true extrema, and the spin–orbit shift", "the two mixed elements' chemical potentials differ as the energies of formation of InAs and GaAs do, or as nearly as the contact allows", "InGaAs₂ is an ordered crystal, which stands for the alloy with equal parts"], "caution": "Some of these results are doubtful; see the notes after them.", "electron_barrier_eV": -0.12, "hole_barrier_eV": 0.64, "hse06_band_gap_eV": 0.52, "interface_energy_J_per_m2": 1.29, "interface_energy_with_no_reservoir_J_per_m2": 1.56, "values_are": "means over the cells", "cells_without_a_result": 0, "barrier_standard_error_eV": 0.1, "barrier_standard_error_is": "from the 0.14 eV by which such a contact's cells usually scatter", "chemical_potentials_against_the_elements_eV": {"In": -0.36, "Ga": -0.49, "As": -0.36, "Rh": -0.81, "Si": -0.81}, "cells": [{"contact_face": "(100)", "contact_strains_percent": [-0.8, -0.8], "area_angstrom2": 86.3, "formula": "As35Ga20In20Rh57Si55", "electron_barrier_eV": -0.09, "hole_barrier_eV": 0.61, "interface_energy_J_per_m2": 1.26, "rough_electron_barriers_at_the_semiconductors_upper_and_lower_faces_from_the_field_in_its_middle_eV": [-0.04, -0.14], "depth_of_the_deepest_atom_whose_bonding_differs_from_the_bulks_angstrom": 4.2, "k_mesh": [4, 4, 1], "largest_force_eV_per_angstrom": 0.088, "relaxation_settled": true, "thickest_mixed_layer_angstrom": 1.5, "contact_atoms": 112, "contact_atoms_over_3.6_angstrom_from_the_semiconductors": 83, "structure_from_the_learned_potential": {"lattice_angstrom": [[4.154, 8.308, 0.0], [-8.308, 4.154, 0.0], [-1.546, -3.115, 39.617]], "species": ["Si", "Si", "Si", "Si", "Si", "Rh", "Rh", "Rh", "Si", "Rh", "Si", "Si", "Rh", "Rh", "Rh", "Si", "Si", "Rh", "Si", "Si", "Si", "Si", "Rh", "Si", "Si", "Rh", "Rh", "Rh", "In", "In", "In", "In", "In", "As", "As", "As", "As", "As", "Ga", "Ga", "Ga", "Ga", "Ga", "As", "As", "As", "As", "As", "In", "In", "In", "In", "In", "As", "As", "As", "As", "As", "Ga", "Ga", "Ga", "Ga", "Ga", "As", "As", "As", "As", "As", "In", "In", "In", "In", "In", "As", "As", "As", "As", "As", "Ga", "Ga", "Ga", "Ga", "Ga", "As", "As", "As", "As", "As", "In", "In", "In", "In", "In", "As", "As", "As", "As", "As", "Ga", "Rh", "Ga", "Ga", "Ga", "Ga", "Rh", "Rh", "Rh", "Rh", "Si", "Si", "Si", "Si", "Si", "Rh", "Si", "Rh", "Si", "Rh", "Rh", "Si", "Rh", "Rh", "Si", "Si", "Rh", "Rh", "Si", "Rh", "Rh", "Rh", "Rh", "Si", "Si", "Si", "Si", "Rh", "Rh", "Rh", "Rh", "Si", "Si", "Si", "Si", "Si", "Si", "Si", "Si", "Rh", "Rh", "Rh", "Rh", "Rh", "Rh", "Rh", "Rh", "Si", "Si", "Si", "Si", "Si", "Si", "Si", "Si", "Rh", "Rh", "Rh", "Rh", "Rh", "Rh", "Rh", "Rh", "Si", "Si", "Si", "Si", "Si", "Si", "Si", "Si", "Rh", "Rh", "Rh", "Rh", "Rh", "Rh", "Rh", "Rh"], "cartesian_positions_angstrom": [[-0.938, 8.865, -15.721], [1.14, 2.616, -15.698], [3.216, 6.792, -15.72], [-3.027, 4.709, -15.686], [0.509, 6.516, -14.885], [-4.119, 2.652, -14.844], [2.151, 4.647, -14.855], [0.081, 0.574, -14.849], [-3.656, 8.565, -14.828], [-2.033, 6.777, -14.807], [-1.604, 2.378, -14.838], [-5.752, 4.458, -14.786], [-4.262, 10.5, -13.478], [-0.099, 8.455, -13.46], [-2.237, 4.304, -13.371], [-1.84, 10.244, -13.311], [0.202, 4.036, -13.265], [-6.342, 6.396, -13.262], [2.307, 8.177, -13.22], [-3.911, 6.122, -13.167], [-1.04, 6.336, -12.622], [-3.296, 2.23, -12.593], [1.355, 6.06, -12.594], [-7.493, 4.248, -12.585], [-5.247, 8.475, -12.519], [-0.85, 1.912, -12.506], [-2.781, 8.188, -12.391], [-5.082, 3.956, -12.375], [-6.114, 5.858, -10.536], [-2.066, 10.222, -10.493], [-2.188, 6.814, -10.157], [-1.994, 1.981, -10.121], [1.995, 6.214, -10.127], [0.186, 2.063, -8.719], [-0.036, 10.32, -8.702], [-4.107, 10.434, -8.728], [-4.241, 6.232, -8.683], [-0.106, 6.277, -8.581], [-4.144, 4.137, -7.328], [-4.191, 8.342, -7.321], [0.046, 0.008, -7.296], [0.001, 4.148, -7.29], [0.005, 8.321, -7.209], [-6.2, 4.147, -5.928], [2.07, 4.168, -5.928], [2.118, 8.314, -5.921], [-2.082, 4.134, -5.945], [-2.114, 8.314, -5.922], [-2.077, 10.385, -4.323], [-6.231, 6.231, -4.323], [2.077, 6.231, -4.323], [-2.077, 2.077, -4.323], [-2.077, 6.231, -4.323], [-4.154, 2.077, -2.726], [-4.154, 6.231, -2.726], [-4.154, 10.385, -2.726], [0.0, 2.077, -2.726], [0.0, 6.231, -2.726], [-4.154, 4.154, -1.363], [-4.154, 8.308, -1.363], [0.0, 0.0, -1.363], [0.0, 4.154, -1.363], [0.0, 8.308, -1.363], [-6.231, 4.154, 0.0], [2.077, 4.154, 0.0], [2.077, 8.308, 0.0], [-2.077, 4.154, 0.0], [-2.077, 8.308, 0.0], [-2.077, 10.385, 1.597], [-6.231, 6.231, 1.597], [2.077, 6.231, 1.597], [-2.077, 2.077, 1.597], [-2.077, 6.231, 1.597], [-4.154, 2.077, 3.195], [-4.154, 6.231, 3.195], [-4.154, 10.385, 3.195], [0.0, 2.077, 3.195], [0.0, 6.231, 3.195], [-4.154, 4.154, 4.557], [-4.154, 8.308, 4.557], [0.0, 0.0, 4.557], [0.0, 4.154, 4.557], [0.0, 8.308, 4.557], [-6.247, 4.104, 5.983], [2.087, 4.146, 5.977], [2.088, 8.335, 5.936], [-2.094, 4.072, 5.889], [-2.064, 8.408, 5.902], [-2.054, 6.237, 7.287], [-6.45, 6.191, 7.558], [2.29, 6.285, 7.535], [-2.077, 2.061, 7.593], [-2.049, 10.382, 7.677], [-4.17, 6.377, 8.818], [0.043, 6.116, 8.881], [-0.138, 1.929, 9.34], [-4.21, 10.694, 9.663], [-3.812, 2.409, 9.686], [-4.165, 8.339, 10.238], [-1.922, 9.992, 10.274], [-0.411, 4.134, 10.23], [-0.838, 7.8, 10.393], [-3.537, 4.752, 10.49], [-1.225, 0.896, 11.706], [0.422, 9.512, 11.919], [-3.738, 11.497, 12.014], [-1.639, 5.348, 12.063], [-5.772, 7.49, 12.106], [-5.458, 3.019, 12.138], [-3.292, 7.124, 12.269], [0.911, 5.094, 12.266], [-6.933, 5.347, 12.761], [-2.68, 3.225, 12.844], [-4.376, 5.022, 12.942], [-4.829, 9.536, 12.944], [-0.184, 3.023, 13.007], [-0.59, 7.436, 12.951], [1.837, 7.171, 13.032], [-2.284, 9.208, 13.077], [3.761, 7.875, 14.358], [-2.158, 1.395, 14.407], [-6.278, 3.471, 14.408], [-0.396, 9.907, 14.442], [1.68, 3.639, 14.463], [-0.051, 5.519, 14.472], [-4.179, 7.54, 14.484], [-2.49, 5.714, 14.486], [2.671, 5.723, 15.364], [0.571, 1.578, 15.377], [-1.474, 7.811, 15.399], [-3.573, 3.67, 15.378], [-1.062, 3.391, 15.3], [1.043, 7.57, 15.319], [-3.133, 9.639, 15.322], [-5.23, 5.472, 15.326], [-5.857, 7.402, 16.806], [-3.776, 11.55, 16.768], [-1.7, 5.318, 16.811], [0.381, 9.485, 16.797], [0.748, 5.093, 16.825], [-1.337, 0.946, 16.798], [-3.402, 7.17, 16.837], [-5.493, 3.02, 16.806], [-4.833, 9.516, 17.678], [-6.922, 5.356, 17.675], [-0.676, 7.438, 17.688], [-2.763, 3.282, 17.684], [-0.254, 3.027, 17.733], [1.83, 7.184, 17.72], [-4.412, 5.104, 17.731], [-2.332, 9.264, 17.731], [-4.193, 7.597, 19.152], [-6.279, 3.446, 19.138], [-0.035, 5.52, 19.15], [-2.117, 1.365, 19.143], [1.666, 3.666, 19.183], [3.747, 7.824, 19.172], [-2.488, 5.745, 19.182], [-0.409, 9.903, 19.178], [-5.217, 5.478, 20.047], [-3.134, 9.637, 20.051], [-1.062, 3.401, 20.045], [1.023, 7.561, 20.048], [2.671, 5.74, 20.079], [0.584, 1.582, 20.084], [-1.484, 7.816, 20.077], [-3.575, 3.661, 20.084], [-5.856, 7.392, 21.496], [-3.768, 11.563, 21.499], [-1.706, 5.32, 21.494], [0.379, 9.484, 21.496], [0.751, 5.101, 21.538], [-1.333, 0.949, 21.544], [-3.405, 7.174, 21.544], [-5.49, 3.025, 21.554], [-4.828, 9.52, 22.395], [-6.904, 5.35, 22.415], [-0.681, 7.449, 22.396], [-2.763, 3.279, 22.413], [-0.253, 3.027, 22.434], [1.834, 7.193, 22.425], [-4.412, 5.093, 22.449], [-2.326, 9.266, 22.422], [-4.184, 7.614, 23.83], [-6.284, 3.401, 23.895], [-0.025, 5.545, 23.827], [-2.131, 1.362, 23.861]]}, "structure_relaxed_in_r2scan": {"lattice_angstrom": [[4.154, 8.308, 0.0], [-8.308, 4.154, 0.0], [-1.55, -3.122, 39.594]], "species": ["Si", "Si", "Si", "Si", "Si", "Rh", "Rh", "Rh", "Si", "Rh", "Si", "Si", "Rh", "Rh", "Rh", "Si", "Si", "Rh", "Si", "Si", "Si", "Si", "Rh", "Si", "Si", "Rh", "Rh", "Rh", "In", "In", "In", "In", "In", "As", "As", "As", "As", "As", "Ga", "Ga", "Ga", "Ga", "Ga", "As", "As", "As", "As", "As", "In", "In", "In", "In", "In", "As", "As", "As", "As", "As", "Ga", "Ga", "Ga", "Ga", "Ga", "As", "As", "As", "As", "As", "In", "In", "In", "In", "In", "As", "As", "As", "As", "As", "Ga", "Ga", "Ga", "Ga", "Ga", "As", "As", "As", "As", "As", "In", "In", "In", "In", "In", "As", "As", "As", "As", "As", "Ga", "Rh", "Ga", "Ga", "Ga", "Ga", "Rh", "Rh", "Rh", "Rh", "Si", "Si", "Si", "Si", "Si", "Rh", "Si", "Rh", "Si", "Rh", "Rh", "Si", "Rh", "Rh", "Si", "Si", "Rh", "Rh", "Si", "Rh", "Rh", "Rh", "Rh", "Si", "Si", "Si", "Si", "Rh", "Rh", "Rh", "Rh", "Si", "Si", "Si", "Si", "Si", "Si", "Si", "Si", "Rh", "Rh", "Rh", "Rh", "Rh", "Rh", "Rh", "Rh", "Si", "Si", "Si", "Si", "Si", "Si", "Si", "Si", "Rh", "Rh", "Rh", "Rh", "Rh", "Rh", "Rh", "Rh", "Si", "Si", "Si", "Si", "Si", "Si", "Si", "Si", "Rh", "Rh", "Rh", "Rh", "Rh", "Rh", "Rh", "Rh"], "cartesian_positions_angstrom": [[-0.928, 8.869, -15.697], [1.136, 2.626, -15.69], [3.209, 6.792, -15.699], [-3.026, 4.716, -15.666], [0.509, 6.519, -14.87], [-4.101, 2.657, -14.818], [2.153, 4.649, -14.825], [0.084, 0.58, -14.823], [-3.664, 8.571, -14.823], [-2.013, 6.795, -14.791], [-1.594, 2.382, -14.82], [-5.748, 4.457, -14.8], [-4.274, 10.491, -13.455], [-0.096, 8.449, -13.423], [-2.235, 4.285, -13.351], [-1.847, 10.225, -13.314], [0.191, 4.018, -13.253], [-6.338, 6.372, -13.267], [2.298, 8.174, -13.191], [-3.912, 6.116, -13.194], [-1.043, 6.327, -12.599], [-3.26, 2.218, -12.583], [1.342, 6.045, -12.595], [-7.463, 4.22, -12.579], [-5.245, 8.459, -12.48], [-0.805, 1.875, -12.456], [-2.788, 8.174, -12.383], [-5.074, 3.95, -12.369], [-6.126, 5.846, -10.566], [-2.068, 10.209, -10.523], [-2.193, 6.839, -10.141], [-2.003, 1.971, -10.113], [2.022, 6.12, -10.134], [0.184, 2.087, -8.709], [-0.055, 10.33, -8.698], [-4.089, 10.433, -8.715], [-4.256, 6.241, -8.68], [-0.096, 6.277, -8.579], [-4.156, 4.139, -7.341], [-4.194, 8.351, -7.322], [0.03, 0.018, -7.308], [-0.004, 4.157, -7.284], [0.004, 8.324, -7.215], [-6.212, 4.149, -5.93], [2.067, 4.171, -5.92], [2.113, 8.316, -5.917], [-2.092, 4.138, -5.943], [-2.115, 8.314, -5.921], [-2.077, 10.385, -4.323], [-6.231, 6.231, -4.323], [2.077, 6.231, -4.323], [-2.077, 2.077, -4.323], [-2.077, 6.231, -4.323], [-4.154, 2.077, -2.726], [-4.154, 6.231, -2.726], [-4.154, 10.385, -2.726], [0.0, 2.077, -2.726], [0.0, 6.231, -2.726], [-4.154, 4.154, -1.363], [-4.154, 8.308, -1.363], [0.0, 0.0, -1.363], [0.0, 4.154, -1.363], [0.0, 8.308, -1.363], [-6.231, 4.154, 0.0], [2.077, 4.154, 0.0], [2.077, 8.308, 0.0], [-2.077, 4.154, 0.0], [-2.077, 8.308, 0.0], [-2.077, 10.385, 1.597], [-6.231, 6.231, 1.597], [2.077, 6.231, 1.597], [-2.077, 2.077, 1.597], [-2.077, 6.231, 1.597], [-4.154, 2.077, 3.195], [-4.154, 6.231, 3.195], [-4.154, 10.385, 3.195], [0.0, 2.077, 3.195], [0.0, 6.231, 3.195], [-4.154, 4.154, 4.557], [-4.154, 8.308, 4.557], [0.0, 0.0, 4.557], [0.0, 4.154, 4.557], [0.0, 8.308, 4.557], [-6.248, 4.109, 5.967], [2.089, 4.167, 5.96], [2.086, 8.344, 5.918], [-2.091, 4.073, 5.88], [-2.056, 8.408, 5.897], [-2.027, 6.232, 7.298], [-6.471, 6.207, 7.537], [2.294, 6.304, 7.543], [-2.097, 2.065, 7.595], [-2.004, 10.387, 7.685], [-4.182, 6.336, 8.768], [0.052, 6.136, 8.91], [-0.134, 1.92, 9.32], [-4.214, 10.66, 9.683], [-3.786, 2.377, 9.722], [-4.141, 8.295, 10.192], [-1.919, 9.994, 10.277], [-0.426, 4.125, 10.249], [-0.927, 7.742, 10.469], [-3.51, 4.747, 10.477], [-1.231, 0.907, 11.786], [0.406, 9.488, 11.941], [-3.718, 11.492, 12.017], [-1.642, 5.348, 12.089], [-5.787, 7.519, 12.077], [-5.425, 3.021, 12.144], [-3.249, 7.184, 12.213], [0.903, 5.109, 12.276], [-6.922, 5.378, 12.81], [-2.716, 3.228, 12.9], [-4.37, 5.058, 12.925], [-4.826, 9.557, 12.935], [-0.195, 3.033, 12.998], [-0.607, 7.447, 12.971], [1.84, 7.185, 13.031], [-2.289, 9.241, 13.121], [3.758, 7.852, 14.377], [-2.153, 1.366, 14.423], [-6.274, 3.468, 14.396], [-0.395, 9.901, 14.445], [1.678, 3.642, 14.458], [-0.046, 5.503, 14.471], [-4.19, 7.542, 14.453], [-2.489, 5.722, 14.473], [2.676, 5.723, 15.344], [0.588, 1.583, 15.335], [-1.48, 7.79, 15.387], [-3.566, 3.66, 15.346], [-1.072, 3.39, 15.296], [1.028, 7.56, 15.32], [-3.153, 9.639, 15.332], [-5.229, 5.478, 15.308], [-5.867, 7.415, 16.808], [-3.793, 11.579, 16.777], [-1.712, 5.328, 16.817], [0.36, 9.503, 16.794], [0.745, 5.09, 16.833], [-1.343, 0.951, 16.798], [-3.421, 7.162, 16.828], [-5.506, 3.025, 16.81], [-4.838, 9.519, 17.676], [-6.923, 5.355, 17.668], [-0.676, 7.442, 17.689], [-2.762, 3.286, 17.683], [-0.275, 3.014, 17.701], [1.81, 7.181, 17.696], [-4.437, 5.089, 17.702], [-2.356, 9.259, 17.697], [-4.19, 7.573, 19.16], [-6.276, 3.42, 19.155], [-0.034, 5.501, 19.16], [-2.119, 1.346, 19.152], [1.665, 3.664, 19.177], [3.744, 7.822, 19.17], [-2.491, 5.74, 19.178], [-0.412, 9.9, 19.176], [-5.219, 5.474, 20.042], [-3.137, 9.634, 20.04], [-1.065, 3.4, 20.038], [1.02, 7.562, 20.038], [2.686, 5.744, 20.056], [0.6, 1.586, 20.061], [-1.469, 7.823, 20.057], [-3.557, 3.664, 20.065], [-5.864, 7.412, 21.514], [-3.782, 11.576, 21.518], [-1.712, 5.339, 21.512], [0.366, 9.498, 21.522], [0.745, 5.095, 21.53], [-1.339, 0.944, 21.537], [-3.412, 7.163, 21.533], [-5.495, 3.016, 21.547], [-4.836, 9.521, 22.389], [-6.913, 5.354, 22.4], [-0.684, 7.446, 22.392], [-2.764, 3.283, 22.402], [-0.272, 3.02, 22.416], [1.807, 7.181, 22.408], [-4.431, 5.089, 22.43], [-2.356, 9.255, 22.411], [-4.18, 7.597, 23.85], [-6.275, 3.406, 23.898], [-0.017, 5.529, 23.847], [-2.123, 1.354, 23.869]]}}, {"contact_face": "(100)", "contact_strains_percent": [-0.8, -0.8], "area_angstrom2": 86.3, "formula": "As36Ga20In20Rh57Si56", "electron_barrier_eV": -0.15, "hole_barrier_eV": 0.67, "interface_energy_J_per_m2": 1.32, "rough_electron_barriers_at_the_semiconductors_upper_and_lower_faces_from_the_field_in_its_middle_eV": [-0.06, -0.24], "k_mesh": [4, 4, 1], "largest_force_eV_per_angstrom": 0.078, "relaxation_settled": true, "thickest_mixed_layer_angstrom": 0.0, "contact_atoms": 113, "contact_atoms_over_3.6_angstrom_from_the_semiconductors": 85, "structure_from_the_learned_potential": {"lattice_angstrom": [[4.154, 8.308, 0.0], [-8.308, 4.154, 0.0], [-0.279, 4.239, 39.869]], "species": ["Si", "Si", "Si", "Si", "Rh", "Si", "Si", "Si", "Rh", "Rh", "Rh", "Si", "Rh", "Rh", "Rh", "Rh", "Si", "Si", "Si", "Si", "Si", "Si", "Si", "Si", "Rh", "Rh", "Rh", "Rh", "In", "In", "In", "In", "In", "As", "As", "As", "As", "As", "As", "Ga", "Ga", "Ga", "Ga", "Ga", "As", "As", "As", "As", "As", "In", "In", "In", "In", "In", "As", "As", "As", "As", "As", "Ga", "Ga", "Ga", "Ga", "Ga", "As", "As", "As", "As", "As", "In", "In", "In", "In", "In", "As", "As", "As", "As", "As", "Ga", "Ga", "Ga", "Ga", "Ga", "As", "As", "As", "As", "As", "In", "In", "In", "In", "In", "As", "As", "As", "As", "As", "Ga", "Ga", "Ga", "Ga", "Rh", "Ga", "Rh", "Rh", "Rh", "Rh", "Si", "Si", "Si", "Si", "Si", "Si", "Si", "Rh", "Rh", "Si", "Rh", "Rh", "Rh", "Rh", "Rh", "Si", "Rh", "Si", "Si", "Si", "Rh", "Rh", "Rh", "Rh", "Si", "Si", "Si", "Si", "Rh", "Rh", "Rh", "Rh", "Si", "Si", "Si", "Si", "Si", "Si", "Si", "Si", "Rh", "Rh", "Rh", "Rh", "Rh", "Rh", "Rh", "Rh", "Si", "Si", "Si", "Si", "Si", "Si", "Si", "Si", "Rh", "Rh", "Rh", "Rh", "Rh", "Rh", "Rh", "Rh", "Si", "Si", "Si", "Si", "Si", "Si", "Si", "Si", "Rh", "Rh", "Rh", "Rh", "Rh", "Rh", "Rh", "Rh"], "cartesian_positions_angstrom": [[-4.658, 3.692, -15.716], [-2.604, 7.841, -15.702], [-0.529, 1.615, -15.713], [1.545, 5.758, -15.686], [-6.732, 4.705, -14.903], [-2.343, 5.127, -14.838], [-6.495, 7.218, -14.85], [-4.429, 11.344, -14.864], [-4.688, 8.856, -14.816], [-2.589, 2.574, -14.791], [-0.522, 6.76, -14.813], [-0.259, 9.267, -14.821], [-4.261, 4.492, -13.429], [-0.077, 2.447, -13.44], [-2.194, 8.675, -13.381], [1.93, 6.587, -13.304], [-1.915, 11.116, -13.322], [-4.009, 6.914, -13.229], [0.121, 4.833, -13.213], [2.214, 9.019, -13.222], [-6.324, 5.571, -12.65], [-2.168, 3.553, -12.559], [-4.217, 9.745, -12.618], [-0.098, 7.613, -12.577], [-3.99, 12.146, -12.588], [-1.896, 5.944, -12.455], [-6.018, 8.024, -12.421], [0.129, 10.012, -12.402], [1.987, 5.806, -10.51], [-1.838, 9.204, -10.513], [-2.175, 2.102, -10.324], [-6.761, 3.849, -10.303], [-6.094, 6.787, -10.093], [-2.034, 6.568, -10.072], [-0.08, 10.355, -8.68], [-4.177, 10.303, -8.852], [-0.043, 2.099, -8.733], [-0.002, 6.247, -8.704], [-4.001, 6.252, -8.581], [-4.163, 4.106, -7.26], [-4.104, 8.373, -7.256], [-0.017, -0.056, -7.363], [-0.056, 4.148, -7.303], [0.042, 8.33, -7.262], [-6.263, 4.158, -5.963], [2.065, 4.157, -5.968], [2.111, 8.298, -5.939], [-2.092, 4.146, -5.916], [-2.038, 8.317, -5.912], [-2.077, 10.385, -4.323], [-6.231, 6.231, -4.323], [2.077, 6.231, -4.323], [-2.077, 2.077, -4.323], [-2.077, 6.231, -4.323], [-4.154, 2.077, -2.726], [-4.154, 6.231, -2.726], [-4.154, 10.385, -2.726], [0.0, 2.077, -2.726], [0.0, 6.231, -2.726], [-4.154, 4.154, -1.363], [-4.154, 8.308, -1.363], [0.0, 0.0, -1.363], [0.0, 4.154, -1.363], [0.0, 8.308, -1.363], [-6.231, 4.154, 0.0], [2.077, 4.154, 0.0], [2.077, 8.308, 0.0], [-2.077, 4.154, 0.0], [-2.077, 8.308, 0.0], [-2.077, 10.385, 1.597], [-6.231, 6.231, 1.597], [2.077, 6.231, 1.597], [-2.077, 2.077, 1.597], [-2.077, 6.231, 1.597], [-4.154, 2.077, 3.195], [-4.154, 6.231, 3.195], [-4.154, 10.385, 3.195], [0.0, 2.077, 3.195], [0.0, 6.231, 3.195], [-4.154, 4.154, 4.557], [-4.154, 8.308, 4.557], [0.0, 0.0, 4.557], [0.0, 4.154, 4.557], [0.0, 8.308, 4.557], [-6.216, 4.16, 5.892], [2.053, 4.26, 5.957], [2.025, 8.286, 5.975], [-2.05, 4.216, 5.92], [-2.048, 8.197, 5.936], [-1.839, 10.334, 7.363], [-6.153, 6.283, 7.412], [-2.158, 2.134, 7.447], [-1.846, 6.193, 7.667], [1.87, 6.279, 7.719], [-4.059, 10.274, 8.876], [0.017, 1.941, 8.916], [-4.092, 6.101, 9.035], [-4.143, 2.141, 9.224], [-0.087, 5.866, 9.761], [-4.181, 8.21, 10.148], [-7.902, 4.07, 10.18], [1.539, 8.954, 10.582], [-0.475, 3.548, 10.67], [2.426, 6.694, 10.738], [-4.597, 4.22, 10.599], [-0.432, 6.796, 12.102], [-2.432, 2.646, 12.2], [-6.579, 4.617, 12.221], [-4.576, 8.731, 12.396], [-6.33, 7.063, 12.402], [-2.192, 5.097, 12.418], [-4.273, 11.215, 12.422], [-0.24, 9.234, 12.454], [1.658, 5.706, 12.866], [-2.483, 7.692, 12.968], [-0.374, 1.488, 13.024], [-0.086, 4.052, 13.181], [1.934, 8.232, 13.241], [-4.562, 3.506, 13.126], [-4.27, 6.034, 13.298], [-2.245, 10.24, 13.325], [-6.839, 6.196, 14.636], [-4.791, 10.384, 14.674], [-0.612, 8.247, 14.631], [-0.77, 5.856, 14.692], [-2.636, 4.139, 14.662], [-2.855, 1.72, 14.697], [-7.048, 3.788, 14.726], [-4.963, 7.928, 14.726], [1.275, 4.731, 15.645], [-2.854, 6.824, 15.651], [-0.793, 0.613, 15.646], [-4.916, 2.661, 15.638], [1.524, 7.285, 15.528], [-0.537, 3.125, 15.542], [-4.682, 5.197, 15.562], [-2.626, 9.336, 15.562], [-4.534, 8.726, 17.04], [-0.358, 6.656, 17.033], [-6.592, 4.574, 17.026], [-2.445, 2.505, 17.04], [-6.39, 7.007, 17.076], [-2.226, 4.936, 17.079], [-4.314, 11.164, 17.069], [-0.153, 9.081, 17.068], [1.656, 5.582, 17.93], [-2.495, 7.659, 17.931], [-0.42, 1.433, 17.93], [-4.57, 3.505, 17.932], [-4.322, 6.021, 17.994], [-0.172, 3.947, 18.002], [-2.247, 10.172, 17.979], [1.91, 8.1, 17.989], [-4.736, 10.374, 19.398], [-0.587, 8.297, 19.396], [-6.818, 6.214, 19.394], [-2.663, 4.144, 19.4], [-4.958, 7.929, 19.435], [-0.804, 5.854, 19.436], [-7.033, 3.775, 19.431], [-2.88, 1.701, 19.431], [-2.618, 9.357, 20.298], [1.536, 7.28, 20.296], [-4.694, 5.202, 20.302], [-0.542, 3.12, 20.3], [1.289, 4.768, 20.341], [-2.873, 6.847, 20.342], [-0.792, 0.614, 20.338], [-4.951, 2.695, 20.33], [-4.534, 8.718, 21.756], [-0.38, 6.639, 21.749], [-6.605, 4.569, 21.752], [-2.469, 2.487, 21.75], [-6.389, 7.007, 21.802], [-2.242, 4.926, 21.804], [-4.309, 11.165, 21.797], [-0.159, 9.089, 21.797], [1.66, 5.593, 22.649], [-2.497, 7.657, 22.662], [-0.42, 1.428, 22.655], [-4.573, 3.504, 22.666], [-4.309, 6.012, 22.707], [-0.176, 3.922, 22.68], [-2.238, 10.177, 22.684], [1.914, 8.098, 22.69], [-4.716, 10.397, 24.104], [-0.604, 8.309, 24.093], [-6.808, 6.213, 24.113], [-2.654, 4.118, 24.132]]}, "structure_relaxed_in_r2scan": {"lattice_angstrom": [[4.154, 8.308, 0.0], [-8.308, 4.154, 0.0], [-0.315, 4.33, 39.865]], "species": ["Si", "Si", "Si", "Si", "Rh", "Si", "Si", "Si", "Rh", "Rh", "Rh", "Si", "Rh", "Rh", "Rh", "Rh", "Si", "Si", "Si", "Si", "Si", "Si", "Si", "Si", "Rh", "Rh", "Rh", "Rh", "In", "In", "In", "In", "In", "As", "As", "As", "As", "As", "As", "Ga", "Ga", "Ga", "Ga", "Ga", "As", "As", "As", "As", "As", "In", "In", "In", "In", "In", "As", "As", "As", "As", "As", "Ga", "Ga", "Ga", "Ga", "Ga", "As", "As", "As", "As", "As", "In", "In", "In", "In", "In", "As", "As", "As", "As", "As", "Ga", "Ga", "Ga", "Ga", "Ga", "As", "As", "As", "As", "As", "In", "In", "In", "In", "In", "As", "As", "As", "As", "As", "Ga", "Ga", "Ga", "Ga", "Rh", "Ga", "Rh", "Rh", "Rh", "Rh", "Si", "Si", "Si", "Si", "Si", "Si", "Si", "Rh", "Rh", "Si", "Rh", "Rh", "Rh", "Rh", "Rh", "Si", "Rh", "Si", "Si", "Si", "Rh", "Rh", "Rh", "Rh", "Si", "Si", "Si", "Si", "Rh", "Rh", "Rh", "Rh", "Si", "Si", "Si", "Si", "Si", "Si", "Si", "Si", "Rh", "Rh", "Rh", "Rh", "Rh", "Rh", "Rh", "Rh", "Si", "Si", "Si", "Si", "Si", "Si", "Si", "Si", "Rh", "Rh", "Rh", "Rh", "Rh", "Rh", "Rh", "Rh", "Si", "Si", "Si", "Si", "Si", "Si", "Si", "Si", "Rh", "Rh", "Rh", "Rh", "Rh", "Rh", "Rh", "Rh"], "cartesian_positions_angstrom": [[-4.622, 3.605, -15.724], [-2.566, 7.744, -15.741], [-0.49, 1.522, -15.713], [1.602, 5.666, -15.702], [-6.7, 4.63, -14.908], [-2.292, 5.045, -14.855], [-6.443, 7.125, -14.859], [-4.373, 11.257, -14.861], [-4.646, 8.764, -14.824], [-2.558, 2.516, -14.807], [-0.456, 6.657, -14.843], [-0.191, 9.18, -14.855], [-4.215, 4.403, -13.438], [-0.034, 2.341, -13.444], [-2.117, 8.576, -13.487], [2.008, 6.492, -13.316], [-1.852, 11.008, -13.341], [-3.968, 6.816, -13.238], [0.162, 4.724, -13.237], [2.289, 8.925, -13.208], [-6.267, 5.472, -12.646], [-2.11, 3.467, -12.566], [-4.133, 9.621, -12.598], [-0.023, 7.53, -12.614], [-3.884, 12.035, -12.584], [-1.853, 5.874, -12.487], [-5.97, 7.928, -12.428], [0.197, 9.917, -12.442], [2.029, 5.82, -10.573], [-1.828, 8.949, -10.724], [-2.244, 2.215, -10.268], [-6.532, 3.623, -10.272], [-6.158, 6.75, -10.083], [-2.051, 6.384, -10.049], [-0.207, 10.492, -8.703], [-4.236, 10.43, -8.8], [-0.078, 2.102, -8.696], [0.006, 6.242, -8.704], [-4.037, 6.267, -8.546], [-4.187, 4.153, -7.203], [-4.126, 8.427, -7.284], [-0.094, -0.012, -7.327], [-0.054, 4.157, -7.298], [-0.035, 8.372, -7.316], [-6.309, 4.17, -5.93], [2.06, 4.16, -5.956], [2.027, 8.325, -5.928], [-2.092, 4.159, -5.897], [-2.075, 8.323, -5.914], [-2.077, 10.385, -4.323], [-6.231, 6.231, -4.323], [2.077, 6.231, -4.323], [-2.077, 2.077, -4.323], [-2.077, 6.231, -4.323], [-4.154, 2.077, -2.726], [-4.154, 6.231, -2.726], [-4.154, 10.385, -2.726], [0.0, 2.077, -2.726], [0.0, 6.231, -2.726], [-4.154, 4.154, -1.363], [-4.154, 8.308, -1.363], [0.0, 0.0, -1.363], [0.0, 4.154, -1.363], [0.0, 8.308, -1.363], [-6.231, 4.154, 0.0], [2.077, 4.154, 0.0], [2.077, 8.308, 0.0], [-2.077, 4.154, 0.0], [-2.077, 8.308, 0.0], [-2.077, 10.385, 1.597], [-6.231, 6.231, 1.597], [2.077, 6.231, 1.597], [-2.077, 2.077, 1.597], [-2.077, 6.231, 1.597], [-4.154, 2.077, 3.195], [-4.154, 6.231, 3.195], [-4.154, 10.385, 3.195], [0.0, 2.077, 3.195], [0.0, 6.231, 3.195], [-4.154, 4.154, 4.557], [-4.154, 8.308, 4.557], [0.0, 0.0, 4.557], [0.0, 4.154, 4.557], [0.0, 8.308, 4.557], [-6.226, 4.169, 5.888], [2.058, 4.256, 5.933], [2.028, 8.29, 5.967], [-2.055, 4.237, 5.91], [-2.062, 8.214, 5.922], [-1.86, 10.344, 7.375], [-6.18, 6.287, 7.424], [-2.158, 2.15, 7.449], [-1.873, 6.22, 7.68], [1.86, 6.27, 7.711], [-4.093, 10.307, 8.889], [0.004, 1.977, 8.938], [-4.118, 6.101, 9.035], [-4.15, 2.114, 9.206], [-0.09, 5.934, 9.706], [-4.21, 8.221, 10.155], [-7.876, 4.098, 10.196], [1.567, 8.95, 10.598], [-0.593, 3.646, 10.637], [2.438, 6.672, 10.784], [-4.585, 4.2, 10.602], [-0.403, 6.776, 12.139], [-2.443, 2.605, 12.256], [-6.564, 4.617, 12.246], [-4.572, 8.725, 12.412], [-6.326, 7.051, 12.414], [-2.208, 5.085, 12.388], [-4.249, 11.206, 12.426], [-0.219, 9.24, 12.456], [1.67, 5.662, 12.965], [-2.479, 7.68, 12.982], [-0.349, 1.464, 13.1], [-0.094, 3.999, 13.143], [1.972, 8.169, 13.22], [-4.568, 3.499, 13.143], [-4.272, 6.038, 13.316], [-2.244, 10.212, 13.315], [-6.789, 6.203, 14.681], [-4.736, 10.368, 14.69], [-0.562, 8.266, 14.63], [-0.762, 5.863, 14.65], [-2.6, 4.137, 14.644], [-2.836, 1.71, 14.67], [-7.018, 3.785, 14.718], [-4.95, 7.92, 14.743], [1.28, 4.791, 15.586], [-2.828, 6.838, 15.61], [-0.782, 0.625, 15.59], [-4.895, 2.68, 15.602], [1.542, 7.278, 15.528], [-0.521, 3.124, 15.528], [-4.656, 5.182, 15.566], [-2.604, 9.324, 15.559], [-4.545, 8.694, 17.051], [-0.377, 6.637, 17.045], [-6.606, 4.547, 17.042], [-2.458, 2.484, 17.034], [-6.376, 7.004, 17.057], [-2.211, 4.927, 17.066], [-4.295, 11.153, 17.06], [-0.137, 9.069, 17.054], [1.669, 5.576, 17.911], [-2.48, 7.648, 17.924], [-0.408, 1.424, 17.912], [-4.56, 3.499, 17.926], [-4.295, 5.986, 17.951], [-0.144, 3.908, 17.938], [-2.221, 10.131, 17.934], [1.934, 8.071, 17.938], [-4.697, 10.378, 19.399], [-0.543, 8.301, 19.4], [-6.779, 6.221, 19.397], [-2.618, 4.144, 19.401], [-4.946, 7.924, 19.419], [-0.787, 5.851, 19.416], [-7.021, 3.771, 19.412], [-2.864, 1.697, 19.416], [-2.601, 9.35, 20.28], [1.551, 7.277, 20.279], [-4.678, 5.198, 20.283], [-0.525, 3.122, 20.281], [1.288, 4.789, 20.298], [-2.864, 6.857, 20.308], [-0.79, 0.636, 20.3], [-4.944, 2.712, 20.294], [-4.54, 8.698, 21.754], [-0.39, 6.624, 21.759], [-6.614, 4.55, 21.756], [-2.475, 2.477, 21.763], [-6.37, 7.0, 21.772], [-2.22, 4.918, 21.789], [-4.296, 11.154, 21.77], [-0.144, 9.077, 21.776], [1.667, 5.584, 22.63], [-2.488, 7.651, 22.647], [-0.412, 1.421, 22.633], [-4.559, 3.494, 22.647], [-4.293, 5.98, 22.673], [-0.152, 3.898, 22.648], [-2.218, 10.142, 22.647], [1.932, 8.073, 22.653], [-4.698, 10.403, 24.089], [-0.573, 8.306, 24.096], [-6.798, 6.235, 24.098], [-2.622, 4.138, 24.138]]}}], "notes_on_the_results": {"notes": ["at electron barriers under 0.17 eV the Fermi level is inside r²SCAN's own conduction band, whose electrons may hold the barrier up", "in 1 of its 2 cells the two crystals have mixed, so the interface isn't abrupt: the barrier there is that of the mixed layer found, and not of the contact's own crystal and face, and the interface energy includes the heat of that reaction, as far as this thin cell and short search let it go", "the search could add or remove atoms at the chemical potentials given, as if from a reservoir, and the interface energy includes what that gained; had the two crystals been their only source, with pure elements left over or the alloy's proportions shifted, the same cells would give 1.56 J/m², or less if those elements reacted in turn", "along (001) this ordered alloy is a stack of pure planes, and the search tried only three of each face's four endings, so which parent compound's layer meets the contact, and a surplus of up to a plane, may come from that limit or from only a slight preference", "the calculated gap is 0.2 to 0.4 eV narrower than the measured one"]}, "run_times": ["structure search with the learned potential PET-MAD, 2 runs (187 to 189 atoms): 772 to 1,013 s each on 16 vCPUs (AMD EPYC).", "r²SCAN relaxation in our DFT code, 2 runs (187 to 189 atoms): 306 to 433 s each on 16 vCPUs (AMD EPYC).", "r²SCAN single point in our DFT code (187 atoms): 373 s on 60 vCPUs (AMD EPYC).", "r²SCAN single point in our DFT code (189 atoms): 215 s on 60 vCPUs (AMD EPYC)."]}